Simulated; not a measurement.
{"formula": "Cr", "space_group": "Pm-3n", "property": "phonon spectrum", "method": {"name": "harmonic phonons by finite displacements in r²SCAN", "program": "The DFT code for the forces and phonopy 4.13 for the interpolation, with our own scripts for the force constants and sums", "known_error": "In our tests on crystals that r²SCAN makes metals without moments, the entropy at 298 K was typically 2% from the measured one and at worst 13% too low (13 crystals), the highest optical frequency at Γ, without any longitudinal shift, typically 4% and at worst 14% (14), and the zone's boundary wasn't tested."}, "notes": ["The force constants are from frozen waves at 5 distinct wavevectors, on a superlattice that is at least 12 Å across.", "The electrons are smeared by 0.15 eV, which weakens any anomaly that comes from the Fermi surface.", "The sums over the modes are given whether or not the crystal survives to each temperature, and leave out anharmonicity, thermal expansion and the electrons' part.", "The k-points can move a metal's low modes far: in our tests a denser mesh raised one by half in one metal, and made a large imaginary one real in another.", "An instability that the Fermi surface causes between the calculated wavevectors could be missed, as could a weak one to a uniform strain.", "The Debye temperature is that of a Debye spectrum with the same mean frequency, and can lie far from the usual one, which rests on the sound waves.", "The dispersion's lines are in the reciprocal axes of the conventional cell, and run from Γ up to the wave that doubles the primitive cell. A point with * is interpolated, which is least sure for the lowest branches, and can make a real mode imaginary.", "The remaining notes are on the crystal's structure and ground state.", "A real form can lie above another if it is made at high pressure or temperature. DFT can also misrank two forms, as r²SCAN puts rutile above anatase, and hcp Co above bcc."], "caution": "The crystal's structure or ground state is in some doubt; see the notes after the results.", "structure": {"cell": {"a": 4.509}, "sites": [["Cr", "2a", 0, 0, 0], ["Cr", "6c", 0.25, 0, 0.5]], "relaxed_in": "r²SCAN", "starting_structure": "a calculated one from the Materials Project"}, "values": {"has_imaginary_modes": false, "highest_frequency_cm-1": 342, "optical_frequencies_at_gamma_cm-1": [176, 176, 176, 227, 227, 227, 249, 249, 249, 261, 267, 267, 267, 294, 294, 306, 306, 306, 342, 342, 342], "frequencies_at_zone_boundary_cm-1": {"X": [121, 121, 132, 132, 199, 199, 217, 217, 242, 242, 263, 263, 269, 269, 275, 275, 283, 283, 316, 316, 323, 323, 337, 337], "M": [140, 167, 177, 177, 178, 211, 211, 224, 234, 247, 255, 273, 273, 277, 277, 286, 294, 299, 299, 311, 321, 332, 332, 340], "R": [226, 226, 226, 226, 226, 226, 240, 240, 240, 240, 248, 248, 248, 248, 248, 248, 319, 319, 319, 319, 319, 319, 320, 320]}, "dispersion_cm-1": {"(ζ, 0, 0)": {"ζ = 0": [0, 0, 0, 176, 176, 176, 227, 227, 227, 249, 249, 249, 261, 267, 267, 267, 295, 295, 306, 306, 306, 342, 342, 342], "ζ = 1/8*": [33, 33, 78, 176, 176, 184, 222, 222, 223, 251, 253, 253, 264, 264, 269, 272, 287, 301, 310, 310, 311, 338, 342, 342], "ζ = 1/4*": [64, 64, 150, 173, 173, 205, 212, 212, 217, 253, 253, 256, 265, 265, 270, 272, 290, 312, 317, 317, 317, 324, 340, 340], "ζ = 3/8*": [95, 95, 156, 156, 202, 202, 210, 213, 231, 245, 245, 256, 262, 272, 272, 273, 295, 305, 312, 319, 322, 322, 338, 338], "ζ = 1/2": [121, 121, 132, 132, 199, 199, 217, 217, 242, 242, 263, 263, 269, 269, 275, 275, 283, 283, 316, 316, 323, 323, 337, 337]}, "(ζ, ζ, 0)": {"ζ = 0": [0, 0, 0, 176, 176, 176, 227, 227, 227, 249, 249, 249, 261, 267, 267, 267, 295, 295, 306, 306, 306, 342, 342, 342], "ζ = 1/8*": [47, 65, 100, 177, 184, 184, 215, 219, 229, 250, 252, 258, 262, 262, 271, 281, 287, 299, 311, 312, 317, 336, 339, 341], "ζ = 1/4*": [89, 125, 172, 183, 199, 202, 203, 210, 233, 237, 250, 257, 265, 271, 272, 278, 302, 310, 320, 321, 323, 328, 332, 338], "ζ = 3/8*": [125, 159, 177, 185, 192, 208, 211, 216, 237, 245, 253, 260, 263, 273, 278, 283, 291, 308, 309, 318, 330, 332, 334, 334], "ζ = 1/2": [140, 167, 177, 177, 178, 211, 211, 224, 234, 247, 255, 273, 273, 277, 277, 286, 294, 299, 299, 311, 321, 332, 332, 340]}, "(ζ, ζ, ζ)": {"ζ = 0": [0, 0, 0, 176, 176, 176, 227, 227, 227, 249, 249, 249, 261, 267, 267, 267, 295, 295, 306, 306, 306, 342, 342, 342], "ζ = 1/8*": [73, 73, 117, 184, 185, 185, 210, 226, 226, 254, 254, 256, 257, 268, 268, 290, 292, 292, 316, 316, 319, 336, 336, 339], "ζ = 1/4": [139, 139, 197, 202, 202, 209, 213, 226, 226, 249, 254, 254, 259, 267, 267, 284, 284, 321, 322, 322, 331, 331, 332, 335], "ζ = 3/8*": [193, 193, 216, 221, 221, 228, 228, 233, 239, 245, 245, 246, 259, 259, 269, 269, 280, 313, 313, 318, 331, 331, 331, 338], "ζ = 1/2": [226, 226, 226, 226, 226, 226, 240, 240, 240, 240, 248, 248, 248, 248, 248, 248, 319, 319, 319, 319, 319, 319, 320, 320]}}, "density_of_states": {"bin_width_cm-1": 20, "percent_of_modes": [0, 0, 0, 0, 1, 1, 2, 3, 4, 6, 10, 9, 11, 18, 6, 8, 20, 0]}, "mean_frequency_cm-1": 254, "debye_temperature_of_the_mean_frequency_K": 488, "widest_gap_cm-1": 0, "zero_point_energy_meV_per_atom": 47.3, "vibrational_free_energy_meV_per_atom": {"50 K": 47, "100 K": 46, "200 K": 37, "298 K": 18, "600 K": -80, "1000 K": -268}, "vibrational_entropy_J_per_K_mol_atoms": {"50 K": 0.5, "100 K": 4.1, "200 K": 14.1, "298 K": 22.3, "600 K": 38.6, "1000 K": 51.1}, "isochoric_heat_capacity_J_per_K_mol_atoms": {"50 K": 1.8, "100 K": 9.5, "200 K": 18.9, "298 K": 21.9, "600 K": 24.1, "1000 K": 24.7}, "isochoric_specific_heat_at_298_K_J_per_g_K": 0.422, "mean_on_site_force_constant_N_per_m": {"Cr": 209}, "rms_displacement_along_one_axis_at_298_K_Å": {"Cr": 0.057}, "rms_displacement_along_one_axis_at_0_K_Å": {"Cr": 0.037}}, "measured": ["Measured on Cr (Im-3m): Debye temperature 630 K (calorimetric, low-temperature limit).", "Measured on Cr (Im-3m): Debye temperature 630 K (low-temperature value).", "Measured on Cr (phase not stated): Debye temperature 630 K (limit as T approaches 0 K).", "Measured on Cr (Im-3m): heat capacity 23.9 J/(mol K) (at STP).", "Measured on Cr (Im-3m): heat capacity 23.9 J/(mol K) (300 K).", "Measured on Cr (Im-3m): heat capacity 23.4 J/(mol K) (standard conditions).", "Measured on Cr (Im-3m): standard entropy 24 J/(mol K) (298 K).", "Measured on Cr (Im-3m): standard entropy 23.77 J/(mol K), or 23.77 J/(K·mol of atoms).", "Measured on Cr (Im-3m): standard entropy 23.8 J/(mol K) (298.15 K, evaluated compilation)."], "ground_state": {"method": "r²SCAN", "program": "dft", "energy_above_hull_meV_per_atom": 355, "magnetic_order": "none"}, "notes_on_the_results": {"notes": ["The zone's boundary is listed only where a wave doubles the cell. The softest mode there moves the atoms mostly across the wavevector.", "The spectrum has no gap wider than 6 cm⁻¹.", "The remaining notes are on the crystal's structure and ground state.", "Another structure of this formula, a measured one (COD 5000220) in space group Im-3m, lies 355 meV per atom below the crystal."]}, "run_times": {"this_property": ["r²SCAN single point (8 atoms, 1,024 k-points): 11 s on 4 vCPUs (AMD EPYC).", "r²SCAN single point, 11 runs: from 27 s (8 atoms, 1,024 k-points) to 5.8 min (32 atoms, 256 k-points) on 16 vCPUs (AMD EPYC), summing to 24 min.", "phonopy, phonon spectrum and thermal properties from given force constants (8 atoms): 2 s on 4 vCPUs (AMD EPYC).", "phonopy, phonon density of states from given force constants (8 atoms): 2 s on 4 vCPUs (AMD EPYC).", "phonopy, phonon dispersion from given force constants (8 atoms): 2 s on 4 vCPUs (AMD EPYC).", "Together these used 6.3 vCPU-hours."]}}